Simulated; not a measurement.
{"material": "CuZn(110) on NaTaO₃(010) (orthorhombic perovskite structure)", "family": "metal films on oxides and halides", "design": {"metal": "CuZn(110)", "substrate": "NaTaO3(010)"}, "interface": "CuZn(110) on NaTaO₃(010) (orthorhombic perovskite structure)", "metal_structure": "caesium chloride", "model": "A clean film on a clean face, at 0 K. It is strained to a common cell with at least six of its atoms to a layer, and never to a smaller one or a multiple of that, even where the two lattices match, so it usually meets the face at many different sites. The work of adhesion is the work to part them, or twice the metal's surface energy if that is less. The contact angle follows from it by the Young–Dupré equation.", "method": "r²SCAN+rVV10 with PAW at 450 eV, in the DFT code. The learned potential PET-MAD searched for the face's reconstruction and the film's placing, and DFT relaxed the lowest that it found, with the ceramic's lower half held and the film's outer layers rigid. There is no dipole correction. The ceramic's surface energy is that of the lowest reconstruction that PET-MAD found in short searches of the face's smallest cell and of larger ones, by r²SCAN+rVV10, with its own PAW datasets and a smooth cutoff centred on 540 eV. It was relaxed on the slab's top, and the underside's share was taken off, so that the value is for a slab with it on both faces. A longer search might lower it. Each material's crystal, the ceramic's surface energy, the metal's and an insulator's band edges were calculated once beforehand, and aren't among this design's timed runs. The crystals and edges are from the DFT code, and a surface energy whose method isn't given above is from the DFT code.", "check_against_measurements": {"summary": "The work of adhesion was compared with published wetting, mostly read at second hand (Harding 1970, Ogino 1973, Li 1992, Gladkikh 2015, and others). Nearly all is of liquid drops, whose works were divided by 0.78, the median ratio of the liquids' measured tensions to the calculated surface energies. On 46 pairs, changes were 0.73 J/m² off, against 0.84 for predicting none, but changes of substrate alone were no better than predicting none, and Fe, Co and Ni on silica came out about 1 J/m² too low. So the least change is supported only for a change of metal. A single contact angle, fitted to all pairs, does better, at 0.60. Pairs that reacted in the laboratory were left out, though some are allowed here, such as Ti on MgO. The angle was not scored, and the height and the barrier are unchecked. Three pairs that were found later, on Y₂O₃ and BaTiO₃, were missed by 0.4 to 0.6 J/m², and leave those figures nearly as they are. Only 16 of the listed crystals were compared, so the rest are unchecked, as are films of Sb, Bi and compounds.", "properties": {"work of adhesion": {"bar": "missed, with an error in a change of 0.73 J/m² where at most 0.45 was allowed, and 73% of signs right where 80% were needed", "least_change_taken_as_resolved": "0.8 J/m²"}}, "failed": {"a work of adhesion's change between two substrates": "an error in a change of 0.68 J/m², against a bar of 0.45 and 0.60 for predicting no change"}}, "warnings": ["This face is polar, so half of its outermost plane was moved to the slab's other side. A real one may be compensated otherwise.", "There is no Hubbard U, and no spin unless the metal is a magnet, so electrons that pass to the oxide's cations are poorly described.", "The film is perfectly ordered, and none of its elements is let gather at a face. Its contact angle is only formal."], "caution": "Some of these results are doubtful; see the notes after them.", "work_of_adhesion_J_per_m2": null, "work_to_part_J_per_m2": null, "work_to_part_before_sides_relax_J_per_m2": null, "work_to_part_by_PET_MAD_J_per_m2": null, "given_back_as_sides_relax_J_per_m2": null, "contact_angle_degrees": null, "metal_surface_energy_J_per_m2": 1.61, "ceramic_surface_energy_mean_of_both_faces_J_per_m2": 1.21, "first_layer_above_highest_ceramic_atom_angstrom": 2.42, "first_layer_to_nearest_ceramic_atom": {"Cu–Ta": {"least_angstrom": 4.12, "mean_angstrom": 4.71, "film_atoms": 8, "film_atoms_near_the_least": 2, "near_means_within_angstrom": 0.35}, "Cu–O": {"least_angstrom": 3.39, "mean_angstrom": 3.49, "film_atoms": 8, "film_atoms_near_the_least": 8, "near_means_within_angstrom": 0.35}, "Cu–Na": {"least_angstrom": 2.81, "mean_angstrom": 3.4, "film_atoms": 8, "film_atoms_near_the_least": 2, "near_means_within_angstrom": 0.35}, "Zn–Ta": {"least_angstrom": 3.45, "mean_angstrom": 4.14, "film_atoms": 8, "film_atoms_near_the_least": 3, "near_means_within_angstrom": 0.35}, "Zn–O": {"least_angstrom": 2.13, "mean_angstrom": 2.88, "film_atoms": 8, "film_atoms_near_the_least": 4, "near_means_within_angstrom": 0.35}, "Zn–Na": {"least_angstrom": 2.92, "mean_angstrom": 3.11, "film_atoms": 8, "film_atoms_near_the_least": 6, "near_means_within_angstrom": 0.35}}, "in_the_top_angstrom_of_a_cell_of_the_bare_face": "1 Na and 2 O, for the reconstruction under the film", "area_angstrom2": 89.7, "film_principal_strains": [-0.0083, -0.0531], "angle_as_laid_between_film_shortest_in_plane_bond_and_face_shortest_repeat_degrees": 34.0, "k_mesh": [5, 2, 1], "electron_barrier_with_HSE06_edges_eV": null, "ceramic_HSE06_gap_on_its_mesh_eV": 4.28, "barrier_range_over_the_middle_atoms_eV": null, "barrier_definition": "The bulk's HSE06 conduction edge, lined up on the electrostatic potential at the slab's middle atoms, less the slab's r²SCAN+rVV10 Fermi level. The range is the span of those atoms' line-ups. That span is between single sites of a thin, relaxed slab, and isn't the mean's error. In 173 test designs the innermost atoms alone moved the mean by at most about 0.25 eV.", "bulk_HSE06_and_r2SCAN_edges_seconds_on_16_CPUs": 293, "crystals": ["NaTaO₃ is indexed in Pnma, with a = 5.504 Å, b = 7.742 Å, c = 5.435 Å, as DFT relaxed it. It started from the Crystallography Open Database's entry 2310716, which PET-MAD relaxed first.", "CuZn is indexed in Pm-3m, with a = 2.906 Å, as DFT relaxed it. It started from the Crystallography Open Database's entry 9008814, which PET-MAD relaxed first."], "structure_relaxed_by_PET_MAD": {"cell_angstrom": [[0.0, 5.504, 0.0], [-16.304, 0.0, 0.0], [0.0, 0.0, 35.573]], "elements": ["Ta", "Ta", "Ta", "O", "O", "O", "O", "O", "O", "Na", "Na", "Na", "Na", "Na", "Na", "O", "O", "O", "O", "O", "O", "O", "O", "O", "O", "O", "O", "Ta", "Ta", "Ta", "Ta", "Ta", "Ta", "O", "O", "O", "O", "O", "O", "Na", "Na", "Na", "Na", "Na", "Na", "O", "O", "O", "O", "O", "O", "O", "O", "O", "O", "O", "O", "Ta", "Ta", "Ta", "Ta", "Ta", "Ta", "O", "O", "O", "O", "O", "O", "Na", "Na", "Na", "Na", "Na", "Na", "O", "O", "O", "O", "O", "O", "O", "O", "O", "O", "O", "O", "Ta", "Ta", "Ta", "Ta", "Ta", "Ta", "O", "O", "O", "O", "O", "O", "Na", "Na", "Na", "Na", "Na", "Na", "O", "O", "O", "O", "O", "O", "O", "O", "O", "O", "O", "O", "Ta", "Ta", "Ta", "Zn", "Zn", "Zn", "Zn", "Zn", "Zn", "Zn", "Zn", "Cu", "Cu", "Cu", "Cu", "Cu", "Cu", "Cu", "Cu", "Zn", "Zn", "Zn", "Zn", "Zn", "Zn", "Zn", "Zn", "Cu", "Cu", "Cu", "Cu", "Cu", "Cu", "Cu", "Cu", "Zn", "Zn", "Zn", "Zn", "Zn", "Zn", "Zn", "Zn", "Cu", "Cu", "Cu", "Cu", "Cu", "Cu", "Cu", "Cu", "Zn", "Zn", "Zn", "Zn", "Zn", "Zn", "Zn", "Zn", "Cu", "Cu", "Cu", "Cu", "Cu", "Cu", "Cu", "Cu"], "positions_angstrom": [[-9.627, 4.029, 6.962], [-4.192, 4.029, 6.962], [-15.062, 4.029, 6.962], [-8.678, 5.152, 5.887], [-3.243, 5.152, 5.887], [-14.113, 5.152, 5.887], [-10.575, 2.871, 5.948], [-5.14, 2.871, 5.948], [-16.01, 2.871, 5.948], [-7.053, 1.205, 6.636], [-1.618, 1.205, 6.636], [-12.488, 1.205, 6.636], [-12.353, 3.98, 5.5], [-6.918, 3.98, 5.5], [-1.484, 3.98, 5.5], [-5.636, 5.275, 7.498], [-0.201, 5.275, 7.498], [-11.071, 5.275, 7.498], [-8.02, 2.97, 7.484], [-2.585, 2.97, 7.484], [-13.454, 2.97, 7.484], [-9.726, 3.884, 9.1], [-4.291, 3.884, 9.1], [-15.161, 3.884, 9.1], [-9.244, 1.133, 9.268], [-3.81, 1.133, 9.268], [-14.679, 1.133, 9.268], [-10.811, 0.085, 9.435], [-5.376, 0.085, 9.435], [-16.246, 0.085, 9.435], [-8.075, 2.81, 9.454], [-2.64, 2.81, 9.454], [-13.51, 2.81, 9.454], [-6.566, 1.579, 9.598], [-1.131, 1.579, 9.598], [-12.001, 1.579, 9.598], [-6.96, 4.309, 9.819], [-1.525, 4.309, 9.819], [-12.394, 4.309, 9.819], [-8.126, 0.162, 11.366], [-2.691, 0.162, 11.366], [-13.561, 0.162, 11.366], [-5.452, 2.945, 11.358], [-0.018, 2.945, 11.358], [-10.887, 2.945, 11.358], [-10.468, 5.394, 11.372], [-5.033, 5.394, 11.372], [-15.902, 5.394, 11.372], [-8.55, 2.685, 11.369], [-3.115, 2.685, 11.369], [-13.985, 2.685, 11.369], [-7.011, 4.342, 13.015], [-1.576, 4.342, 13.015], [-12.446, 4.342, 13.015], [-6.576, 1.59, 13.015], [-1.141, 1.59, 13.015], [-12.01, 1.59, 13.015], [-8.152, 2.752, 13.304], [-2.717, 2.752, 13.304], [-13.587, 2.752, 13.304], [-10.87, 0.0, 13.304], [-5.435, 0.0, 13.304], [0.0, 0.0, 13.304], [-9.305, 1.172, 13.64], [-3.862, 1.17, 13.634], [-14.732, 1.176, 13.638], [-9.728, 3.925, 13.609], [-4.288, 3.918, 13.599], [-15.146, 3.925, 13.617], [-8.155, 5.329, 15.256], [-2.742, 5.319, 15.252], [-13.618, 5.317, 15.246], [-10.828, 2.595, 15.23], [-5.405, 2.614, 15.253], [-16.289, 2.605, 15.241], [-5.827, 0.047, 15.266], [-0.401, 0.068, 15.26], [-11.288, 0.087, 15.276], [-7.766, 2.865, 15.26], [-2.321, 2.876, 15.266], [-13.162, 2.858, 15.276], [-9.695, 3.954, 16.8], [-4.249, 3.948, 16.862], [-15.118, 3.952, 16.814], [-9.303, 1.172, 17.062], [-3.846, 1.171, 17.02], [-14.711, 1.174, 17.021], [-10.801, 5.46, 17.151], [-5.358, 5.469, 17.177], [-16.233, 5.467, 17.157], [-8.108, 2.678, 17.183], [-2.666, 2.67, 17.189], [-13.543, 2.673, 17.172], [-6.564, 1.605, 17.347], [-1.089, 1.623, 17.372], [-11.99, 1.609, 17.458], [-7.014, 4.358, 17.551], [-1.572, 4.382, 17.539], [-12.456, 4.379, 17.559], [-9.591, 3.93, 20.966], [-4.166, 4.214, 21.133], [-15.03, 4.405, 20.99], [-4.195, 1.465, 20.173], [-15.275, 1.618, 20.114], [-9.51, 1.275, 20.12], [-10.684, 5.14, 19.16], [-5.343, 5.333, 19.158], [-16.148, 5.293, 19.149], [-8.377, 2.974, 19.146], [-2.88, 2.965, 19.146], [-13.848, 3.062, 19.148], [-7.818, 5.262, 20.825], [-2.459, 5.457, 20.495], [-13.094, 5.432, 20.747], [-5.885, 2.986, 20.54], [-0.558, 3.174, 20.858], [-11.555, 2.964, 20.79], [-6.871, 4.186, 19.645], [-1.473, 4.247, 19.632], [-12.324, 4.191, 19.636], [-16.478, 5.624, 23.612], [-12.585, 5.614, 22.735], [-8.115, 5.61, 22.863], [-20.489, 5.613, 23.785], [-16.597, 8.335, 22.88], [-12.108, 8.315, 22.737], [-8.23, 8.318, 23.626], [-20.53, 8.329, 23.787], [-18.465, 7.021, 23.852], [-14.534, 7.107, 23.668], [-10.17, 6.829, 23.685], [-6.25, 6.915, 23.852], [-18.473, 4.179, 23.875], [-14.561, 4.107, 23.801], [-10.146, 4.335, 23.79], [-6.242, 4.266, 23.866], [-18.377, 5.601, 25.91], [-14.173, 5.607, 25.864], [-10.598, 5.604, 25.945], [-6.33, 5.595, 25.948], [-18.395, 8.345, 25.949], [-14.124, 8.332, 25.943], [-10.549, 8.333, 25.862], [-6.343, 8.343, 25.904], [-16.273, 7.002, 25.827], [-12.359, 6.969, 24.795], [-8.449, 6.941, 25.84], [-20.515, 6.969, 25.935], [-16.276, 4.188, 25.796], [-12.355, 4.216, 24.813], [-8.446, 4.243, 25.812], [-20.512, 4.22, 25.928], [-16.448, 5.594, 28.018], [-12.372, 5.594, 28.018], [-8.296, 5.594, 28.018], [-20.524, 5.594, 28.018], [-16.448, 8.346, 28.018], [-12.372, 8.346, 28.018], [-8.296, 8.346, 28.018], [-20.524, 8.346, 28.018], [-18.486, 6.97, 28.018], [-14.41, 6.97, 28.018], [-10.334, 6.97, 28.018], [-6.258, 6.97, 28.018], [-18.486, 4.218, 28.018], [-14.41, 4.218, 28.018], [-10.334, 4.218, 28.018], [-6.258, 4.218, 28.018], [-18.486, 5.594, 30.073], [-14.41, 5.594, 30.073], [-10.334, 5.594, 30.073], [-6.258, 5.594, 30.073], [-18.486, 8.346, 30.073], [-14.41, 8.346, 30.073], [-10.334, 8.346, 30.073], [-6.258, 8.346, 30.073], [-16.448, 6.97, 30.073], [-12.372, 6.97, 30.073], [-8.296, 6.97, 30.073], [-20.524, 6.97, 30.073], [-16.448, 4.218, 30.073], [-12.372, 4.218, 30.073], [-8.296, 4.218, 30.073], [-20.524, 4.218, 30.073]]}, "structure_relaxed_by_DFT": {"cell_angstrom": [[0.0, 5.504, 0.0], [-16.304, 0.0, 0.0], [0.0, 0.0, 35.573]], "elements": ["Ta", "Ta", "Ta", "O", "O", "O", "O", "O", "O", "Na", "Na", "Na", "Na", "Na", "Na", "O", "O", "O", "O", "O", "O", "O", "O", "O", "O", "O", "O", "Ta", "Ta", "Ta", "Ta", "Ta", "Ta", "O", "O", "O", "O", "O", "O", "Na", "Na", "Na", "Na", "Na", "Na", "O", "O", "O", "O", "O", "O", "O", "O", "O", "O", "O", "O", "Ta", "Ta", "Ta", "Ta", "Ta", "Ta", "O", "O", "O", "O", "O", "O", "Na", "Na", "Na", "Na", "Na", "Na", "O", "O", "O", "O", "O", "O", "O", "O", "O", "O", "O", "O", "Ta", "Ta", "Ta", "Ta", "Ta", "Ta", "O", "O", "O", "O", "O", "O", "Na", "Na", "Na", "Na", "Na", "Na", "O", "O", "O", "O", "O", "O", "O", "O", "O", "O", "O", "O", "Ta", "Ta", "Ta", "Zn", "Zn", "Zn", "Zn", "Zn", "Zn", "Zn", "Zn", "Cu", "Cu", "Cu", "Cu", "Cu", "Cu", "Cu", "Cu", "Zn", "Zn", "Zn", "Zn", "Zn", "Zn", "Zn", "Zn", "Cu", "Cu", "Cu", "Cu", "Cu", "Cu", "Cu", "Cu", "Zn", "Zn", "Zn", "Zn", "Zn", "Zn", "Zn", "Zn", "Cu", "Cu", "Cu", "Cu", "Cu", "Cu", "Cu", "Cu", "Zn", "Zn", "Zn", "Zn", "Zn", "Zn", "Zn", "Zn", "Cu", "Cu", "Cu", "Cu", "Cu", "Cu", "Cu", "Cu"], "positions_angstrom": [[-9.627, 4.029, 6.962], [-4.192, 4.029, 6.962], [-15.062, 4.029, 6.962], [-8.678, 5.152, 5.887], [-3.243, 5.152, 5.887], [-14.113, 5.152, 5.887], [-10.575, 2.871, 5.948], [-5.14, 2.871, 5.948], [-16.01, 2.871, 5.948], [-7.053, 1.205, 6.636], [-1.618, 1.205, 6.636], [-12.488, 1.205, 6.636], [-12.353, 3.98, 5.5], [-6.918, 3.98, 5.5], [-1.484, 3.98, 5.5], [-5.636, 5.275, 7.498], [-0.201, 5.275, 7.498], [-11.071, 5.275, 7.498], [-8.02, 2.97, 7.484], [-2.585, 2.97, 7.484], [-13.454, 2.97, 7.484], [-9.726, 3.884, 9.1], [-4.291, 3.884, 9.1], [-15.161, 3.884, 9.1], [-9.244, 1.133, 9.268], [-3.81, 1.133, 9.268], [-14.679, 1.133, 9.268], [-10.811, 0.085, 9.435], [-5.376, 0.085, 9.435], [-16.246, 0.085, 9.435], [-8.075, 2.81, 9.454], [-2.64, 2.81, 9.454], [-13.51, 2.81, 9.454], [-6.566, 1.579, 9.598], [-1.131, 1.579, 9.598], [-12.001, 1.579, 9.598], [-6.96, 4.309, 9.819], [-1.525, 4.309, 9.819], [-12.394, 4.309, 9.819], [-8.126, 0.162, 11.366], [-2.691, 0.162, 11.366], [-13.561, 0.162, 11.366], [-5.452, 2.945, 11.358], [-0.018, 2.945, 11.358], [-10.887, 2.945, 11.358], [-10.468, 5.394, 11.372], [-5.033, 5.394, 11.372], [-15.902, 5.394, 11.372], [-8.55, 2.685, 11.369], [-3.115, 2.685, 11.369], [-13.985, 2.685, 11.369], [-7.011, 4.342, 13.015], [-1.576, 4.342, 13.015], [-12.446, 4.342, 13.015], [-6.576, 1.59, 13.015], [-1.141, 1.59, 13.015], [-12.01, 1.59, 13.015], [-8.152, 2.752, 13.304], [-2.717, 2.752, 13.304], [-13.587, 2.752, 13.304], [-10.87, 0.0, 13.304], [-5.435, 0.0, 13.304], [0.0, 0.0, 13.304], [-9.298, 1.165, 13.631], [-3.858, 1.162, 13.623], [-14.728, 1.167, 13.627], [-9.734, 3.916, 13.588], [-4.296, 3.91, 13.579], [-15.157, 3.914, 13.592], [-8.158, 5.315, 15.247], [-2.742, 5.309, 15.251], [-13.618, 5.304, 15.239], [-10.837, 2.592, 15.229], [-5.41, 2.609, 15.247], [-16.296, 2.604, 15.236], [-5.83, 0.042, 15.248], [-0.404, 0.055, 15.239], [-11.293, 0.074, 15.249], [-7.757, 2.88, 15.238], [-2.327, 2.881, 15.246], [-13.166, 2.869, 15.25], [-9.687, 3.956, 16.773], [-4.244, 3.952, 16.835], [-15.112, 3.953, 16.782], [-9.303, 1.178, 16.977], [-3.856, 1.176, 16.985], [-14.713, 1.174, 16.97], [-10.797, 5.461, 17.138], [-5.363, 5.466, 17.172], [-16.229, 5.465, 17.153], [-8.117, 2.673, 17.171], [-2.675, 2.666, 17.183], [-13.552, 2.671, 17.161], [-6.56, 1.608, 17.318], [-1.097, 1.613, 17.327], [-11.983, 1.615, 17.407], [-7.015, 4.358, 17.526], [-1.555, 4.362, 17.52], [-12.448, 4.376, 17.514], [-9.62, 3.988, 20.922], [-4.162, 4.197, 21.002], [-14.99, 4.318, 20.917], [-4.196, 1.455, 20.214], [-15.117, 1.527, 20.242], [-9.594, 1.328, 20.224], [-10.682, 5.185, 19.125], [-5.34, 5.329, 19.139], [-16.133, 5.302, 19.125], [-8.39, 2.958, 19.115], [-2.878, 2.951, 19.128], [-13.843, 3.044, 19.11], [-7.846, 5.277, 20.788], [-2.417, 5.424, 20.506], [-13.119, 5.44, 20.688], [-5.928, 3.0, 20.541], [-0.516, 3.132, 20.812], [-11.556, 2.988, 20.749], [-6.899, 4.196, 19.632], [-1.442, 4.222, 19.625], [-12.324, 4.207, 19.602], [-16.402, 5.609, 23.438], [-12.473, 5.602, 22.77], [-8.176, 5.594, 22.937], [-20.497, 5.608, 23.606], [-16.52, 8.336, 22.915], [-12.254, 8.323, 22.759], [-8.28, 8.318, 23.463], [-20.49, 8.32, 23.612], [-18.443, 6.977, 23.676], [-14.428, 7.077, 23.555], [-10.26, 6.855, 23.565], [-6.24, 6.948, 23.67], [-18.454, 4.204, 23.701], [-14.429, 4.115, 23.659], [-10.255, 4.312, 23.663], [-6.229, 4.224, 23.692], [-18.391, 5.593, 25.74], [-14.279, 5.602, 25.717], [-10.471, 5.601, 25.799], [-6.272, 5.59, 25.753], [-18.424, 8.339, 25.757], [-14.231, 8.327, 25.797], [-10.416, 8.327, 25.715], [-6.304, 8.336, 25.733], [-16.336, 7.013, 25.582], [-12.347, 6.966, 24.922], [-8.361, 6.915, 25.599], [-20.5, 6.963, 25.748], [-16.334, 4.168, 25.558], [-12.346, 4.211, 24.969], [-8.362, 4.257, 25.576], [-20.5, 4.213, 25.739], [-16.438, 5.588, 27.814], [-12.362, 5.588, 27.814], [-8.286, 5.588, 27.814], [-20.514, 5.588, 27.814], [-16.438, 8.34, 27.814], [-12.362, 8.34, 27.814], [-8.286, 8.34, 27.814], [-20.514, 8.34, 27.814], [-18.476, 6.964, 27.814], [-14.4, 6.964, 27.814], [-10.324, 6.964, 27.814], [-6.248, 6.964, 27.814], [-18.476, 4.212, 27.814], [-14.4, 4.212, 27.814], [-10.324, 4.212, 27.814], [-6.248, 4.212, 27.814], [-18.476, 5.588, 29.869], [-14.4, 5.588, 29.869], [-10.324, 5.588, 29.869], [-6.248, 5.588, 29.869], [-18.476, 8.34, 29.869], [-14.4, 8.34, 29.869], [-10.324, 8.34, 29.869], [-6.248, 8.34, 29.869], [-16.438, 6.964, 29.869], [-12.362, 6.964, 29.869], [-8.286, 6.964, 29.869], [-20.514, 6.964, 29.869], [-16.438, 4.212, 29.869], [-12.362, 4.212, 29.869], [-8.286, 4.212, 29.869], [-20.514, 4.212, 29.869]]}, "notes_on_the_results": {"warnings": ["The film wasn't laid on the reconstruction whose surface energy is given, but on a costlier one. On the lower one its height, its structure and any barrier could differ a good deal."], "why_null": "Values of work_of_adhesion_J_per_m2, work_to_part_J_per_m2, work_to_part_before_sides_relax_J_per_m2, work_to_part_by_PET_MAD_J_per_m2, given_back_as_sides_relax_J_per_m2, contact_angle_degrees, electron_barrier_with_HSE06_edges_eV and barrier_range_over_the_middle_atoms_eV that aren't known to be sound are left out."}, "run_times": ["search of a film's placings with PET-MAD (184 atoms): 163 s on 16 vCPUs (Intel Xeon).", "r²SCAN+rVV10 relaxation of a slab, 5 runs (64 to 184 atoms): 47 to 1,977 s each on 16 vCPUs (AMD EPYC, Intel Xeon).", "r²SCAN+rVV10 levels of a slab (184 atoms): 306 s on 16 vCPUs (AMD EPYC)."]}